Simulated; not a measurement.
{"formula": "Sc3Ag2", "space_group": "I4/mmm", "property": "plasma frequency and Fermi velocity", "method": {"name": "r²SCAN", "program": "The DFT code and BoltzTraP2 26.3.1", "known_error": "In our tests on 28 metals, its plasma frequencies missed the measured ones by 13% in the median and were mostly too high, most of all in the magnets Fe and FeSn, at 1.7 and 2.6 times the measured."}, "notes": ["BoltzTraP2 interpolated the bands from 120 irreducible k-points. The sums over the Fermi surface are at 300 K, without spin–orbit coupling. The plasma frequency is Drude's, unscreened. All electrons are taken to have one mean free path λ, which isn't calculated. Correlations that make electrons heavier are left out.", "These are the figures of the magnetic order that is given, and can change much with that order.", "The remaining notes are on the crystal's structure and ground state.", "r²SCAN can give a metal moments that are too large, or that the real one lacks, and can choose the wrong order."], "structure": {"cell": {"a": 3.388, "c": 18.264}, "sites": [["Sc", "2a", 0, 0, 0], ["Sc", "4e", 0, 0, 0.1898], ["Ag", "4e", 0, 0, 0.4032]], "relaxed_in": "r²SCAN", "starting_structure": "a calculated one from the Alexandria database"}, "values": {"plasma_frequency_eV": 3.23, "rms_fermi_velocity_1e5_m_per_s": 3.34, "resistivity_times_mean_free_path_1e-16_ohm_m2": 17.9, "lowest_plasma_frequency_eV": 1.24, "highest_plasma_frequency_eV": 3.86, "resistivity_times_mean_free_path_along_best_axis_1e-16_ohm_m2": 12.8, "resistivity_times_mean_free_path_along_worst_axis_1e-16_ohm_m2": 84.3}, "ground_state": {"method": "r²SCAN", "program": "dft", "energy_above_hull_meV_per_atom": 19, "magnetic_order": "antiferromagnetic"}, "notes_on_the_results": {"notes": ["The plasma frequency is 3.86 eV in the ab plane and 1.24 along c, with a root mean square of 3.23. On their own k-mesh, these sums have 0.75 states per eV and atom at the Fermi level.", "The resistivity times λ is 12.8 × 10⁻¹⁶ Ω m² in the ab plane and 84.3 along c, with a harmonic mean of 17.9."]}, "run_times": {"this_property": ["r²SCAN single point with band energies, 3 runs (10 atoms, 512 k-points, spin-polarised): from 19 s (bands at 56 k-points) to 30 s (bands at 320 k-points) on 16 vCPUs (Intel Xeon), summing to 73 s.", "BoltzTraP2, band interpolation and Boltzmann transport, 2 runs (10 atoms, 16 bands): 6 s (56 irreducible k-points) and 7 s (120 irreducible k-points) on 4 vCPUs (Intel Xeon).", "Together these used 20 vCPU-minutes."]}}